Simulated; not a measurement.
{"material": "amorphous SiO₂/largely crystalline HfO₂ with an oxide layer of 75% Ta and 25% Cs", "family": "dipole layers between amorphous silica and largely crystalline hafnia", "design": {"dopant": "Ta", "codopant": "Cs", "share": 25}, "added_cations_1e14_per_cm2": {"Cs": 1.81, "Ta": 5.44}, "method": "Learned potentials made this structure. NEP89 quenched the two films, and PET-MAD relaxed them, and then, with every mass set to 25 u, melted the middle of the stack at 5000 K, held it at 3200 K for 4.5 ps, cooled it to 1400 K in 9 ps and then to 100 K, and relaxed it. r²SCAN at 500 eV (PAW, Γ point, dipole correction) then relaxed it for up to 12 steps, towards 0.12 eV/Å. Atoms tagged 0 stayed where the potentials put them, and those tagged 2 moved as one body. The undoped stacks' and crystalline oxides' values were calculated beforehand in the DFT code, with the same PAW files. A threshold shift is the vacuum step of a blank, which is the same stack with a layer of HfO₂, less this stack's.", "check_against_measurements": "This method missed its check: for six elements, differences between mean shifts were 0.32 V off, where 0.25 was allowed and predicting no change gives 0.44. That supports a large change's direction, and not its size. The other quantities are unchecked. No measured shift was compared for Cs.", "limits": "There is no silicon channel, gate metal or fixed charge, and the layer was put at the interface by hand. The potentials have no explicit long-range electrostatics. PET-MAD's energies favour large dipoles more than r²SCAN's do, so it probably exaggerates differences between layers. The slab's free faces can set its gap. The melt's height is fixed by an assumed volume for each oxide, which the added thickness mostly repeats.", "note": "This is one small glass. Its step scatters from glass to glass by 0.6 to 1.2 V, depending on the layer, so only the mean of many is a prediction. A state's shares are as the DFT code divides it among the atoms, and another division would give other shares.", "zero_of_the_shifts": "The blank only adds HfO₂ to HfO₂, which should shift nothing, yet its vacuum step lies 0.26 ± 0.05 V from that of the stack with no layer, for an unknown cause. So the zero of these shifts is unsure by about that much, and those from the blank were mostly more negative than the measured ones.", "threshold_shift_of_all_cells_V": {"mean": -0.837, "standard_error": 0.093, "cells": 128, "mean_from_the_stack_with_no_layer": -0.572}, "r2SCAN": {"vacuum_step_hafnia_less_silica_eV": -0.763, "slab_gap_eV": 4.031, "highest_filled_state_shares": {"Si": 0.0, "O": 0.95, "Hf": 0.05, "Ta": 0.0, "Cs": 0.0}, "lowest_empty_state_shares": {"Si": 0.01, "O": 0.34, "Hf": 0.05, "Ta": 0.6, "Cs": 0.0}, "threshold_shift_V": -0.842, "largest_force_left_eV_per_angstrom": 0.086, "dopants": {"Cs": {"effective_coordination_number": 6.33, "oxygen_bond_angstrom": 3.141, "share_of_its_oxygens_on_Si": 0.33, "share_of_its_oxygens_on_Hf": 0.42}, "Ta": {"effective_coordination_number": 5.01, "oxygen_bond_angstrom": 1.939, "share_of_its_oxygens_on_Si": 0.2, "share_of_its_oxygens_on_Hf": 0.56}}, "Si_O_Si_bridges": 45, "oxygens_on_one_Si": 6, "O_O_bonds": 0}, "structure_from_the_learned_potentials": {"cell_angstrom": [10.5, 10.5, 30.0], "elements": "Si Si O O Si O O Si O Si Si Si O O O O Si Si O O O O Si O O O O O Si O Si O O O O O Si O Si O Si O O O O O O O O O Si O Si Si Si Si O Si O O O O O Si Si O O O O O O Si O Hf O Hf O O O O O O O O O Hf O Hf Hf O O O O O O Hf Hf O Hf Hf O O O O O O Hf Hf O Hf Hf Hf O O Hf O Hf O O Hf O Hf O O Hf Hf O Hf O O O O O O Hf O O O O Hf O Hf O O Ta Ta Cs O Ta O O O O O O O Cs Ta Ta O O O Ta O O O O O", "tags": "011000010001101000101101010110100101011010111000000101110001111011010101222121111121211212211212111121122221112122212222222212112221112211221111111111111111111111111111", "positions_angstrom": [[4.136, 7.156, 6.368], [7.618, 0.515, 11.852], [7.923, 1.97, 11.114], [8.192, 3.64, 8.686], [0.783, 10.255, 6.02], [3.46, 0.611, 9.052], [5.888, 6.121, 8.587], [3.978, 6.503, 11.62], [10.328, 5.417, 7.965], [1.398, 2.364, 6.514], [1.23, 7.497, 5.939], [6.886, 7.137, 12.653], [8.498, 9.862, 11.048], [1.045, 3.868, 6.09], [2.58, 2.883, 10.036], [9.166, 0.664, 8.885], [3.33, 0.616, 7.445], [4.938, 7.411, 8.984], [5.337, 6.526, 12.541], [4.761, 0.127, 6.906], [4.982, 2.392, 13.41], [7.974, 6.052, 13.234], [5.347, 4.935, 7.565], [3.406, 1.015, 11.682], [4.253, 4.158, 8.474], [7.921, 0.283, 13.443], [7.31, 9.97, 7.121], [1.173, 6.46, 10.033], [8.996, 8.326, 10.805], [4.71, 5.647, 6.249], [8.584, 3.206, 10.25], [0.608, 2.029, 7.895], [0.932, 1.259, 5.385], [1.117, 0.681, 10.174], [3.703, 7.352, 7.927], [3.755, 5.044, 10.985], [5.804, 9.42, 7.19], [5.076, 2.812, 10.739], [9.101, 5.06, 12.588], [8.168, 1.87, 6.74], [0.014, 1.494, 9.288], [9.794, 10.191, 6.616], [10.294, 7.377, 17.42], [5.98, 0.494, 11.739], [2.481, 6.937, 12.248], [0.265, 6.257, 5.496], [1.03, 7.616, 7.569], [5.348, 8.243, 6.121], [2.071, 10.156, 7.038], [5.714, 8.797, 8.693], [7.937, 3.423, 7.113], [10.14, 2.781, 10.171], [8.584, 0.428, 7.364], [2.637, 1.268, 10.274], [3.95, 3.758, 10.026], [0.949, 6.823, 11.602], [6.418, 3.913, 6.936], [10.377, 4.962, 6.403], [2.784, 7.264, 5.511], [4.323, 7.548, 10.451], [10.406, 8.113, 11.71], [8.502, 4.531, 11.177], [9.4, 3.916, 13.694], [0.256, 6.779, 8.734], [4.902, 1.699, 11.955], [7.649, 7.488, 11.232], [2.973, 2.084, 6.815], [9.504, 7.718, 9.348], [0.846, 8.879, 5.169], [0.103, 5.684, 12.385], [8.918, 4.305, 6.158], [8.586, 3.882, 15.104], [3.54, 0.328, 24.767], [10.16, 7.326, 23.303], [6.026, 2.077, 23.003], [8.653, 5.524, 20.698], [6.024, 5.576, 23.01], [4.46, 0.775, 18.105], [5.456, 9.255, 16.034], [4.615, 3.985, 21.197], [9.939, 9.112, 19.418], [9.973, 2.145, 19.238], [0.775, 9.075, 23.011], [1.918, 5.636, 19.047], [0.772, 5.577, 23.017], [0.682, 7.312, 19.396], [7.398, 6.284, 18.402], [2.247, 2.077, 24.395], [5.952, 0.255, 19.423], [8.789, 3.825, 24.772], [8.749, 2.082, 22.808], [7.029, 3.806, 14.668], [9.879, 0.414, 21.112], [3.502, 2.084, 22.811], [7.372, 0.309, 21.045], [10.16, 3.826, 23.3], [3.602, 2.192, 20.654], [4.683, 7.384, 21.143], [0.778, 3.863, 19.347], [8.443, 2.062, 20.632], [6.025, 9.076, 23.008], [2.879, 8.106, 16.566], [9.859, 3.822, 21.179], [3.501, 9.074, 22.815], [3.538, 3.826, 24.77], [8.747, 5.575, 22.815], [2.246, 5.575, 24.4], [3.223, 9.04, 20.702], [1.892, 9.117, 19.077], [8.461, 9.079, 20.747], [2.246, 9.075, 24.398], [5.776, 3.861, 18.942], [8.789, 0.329, 24.762], [8.787, 7.326, 24.773], [7.495, 9.075, 24.396], [9.952, 7.235, 21.102], [10.163, 0.327, 23.295], [6.347, 3.825, 24.821], [3.497, 5.575, 22.813], [7.497, 2.077, 24.392], [3.537, 7.325, 24.768], [4.913, 0.327, 23.297], [6.35, 0.328, 24.821], [1.097, 3.825, 24.827], [3.305, 5.549, 20.622], [7.495, 5.575, 24.398], [3.79, 2.98, 15.904], [9.139, 1.272, 17.358], [1.1, 0.327, 24.821], [1.097, 7.328, 24.831], [6.347, 7.327, 24.824], [7.489, 3.937, 20.153], [4.588, 0.179, 21.052], [1.985, 0.111, 21.099], [4.909, 3.826, 23.296], [8.749, 9.072, 22.813], [5.627, 2.156, 20.026], [0.353, 0.382, 17.673], [0.775, 2.078, 23.008], [4.91, 7.324, 23.297], [3.823, 3.272, 18.69], [5.962, 7.372, 19.524], [7.402, 7.207, 20.929], [2.151, 7.302, 20.899], [0.721, 0.181, 19.602], [2.9, 2.113, 17.393], [0.702, 10.081, 14.426], [6.218, 0.999, 15.422], [3.887, 9.48, 17.055], [2.138, 3.775, 20.82], [8.925, 5.265, 15.916], [9.927, 5.448, 19.145], [2.772, 0.429, 16.372], [2.111, 1.617, 19.238], [9.134, 2.702, 16.023], [7.65, 1.306, 18.699], [1.89, 5.571, 15.633], [7.108, 9.73, 15.028], [5.608, 2.699, 15.302], [7.814, 7.978, 15.934], [1.368, 3.232, 17.425], [4.852, 5.694, 19.16], [8.619, 6.752, 17.012], [8.517, 10.36, 16.078], [4.565, 8.863, 18.935], [6.772, 8.43, 13.594], [6.141, 3.371, 17.071], [7.12, 9.047, 19.159]]}, "structure_after_r2SCAN": {"cell_angstrom": [10.5, 10.5, 30.0], "elements": "Si Si O O Si O O Si O Si Si Si O O O O Si Si O O O O Si O O O O O Si O Si O O O O O Si O Si O Si O O O O O O O O O Si O Si Si Si Si O Si O O O O O Si Si O O O O O O Si O Hf O Hf O O O O O O O O O Hf O Hf Hf O O O O O O Hf Hf O Hf Hf O O O O O O Hf Hf O Hf Hf Hf O O Hf O Hf O O Hf O Hf O O Hf Hf O Hf O O O O O O Hf O O O O Hf O Hf O O Ta Ta Cs O Ta O O O O O O O Cs Ta Ta O O O Ta O O O O O", "tags": "011000010001101000101101010110100101011010111000000101110001111011010101222121111121211212211212111121122221112122212222222212112221112211221111111111111111111111111111", "positions_angstrom": [[4.136, 7.156, 6.368], [7.613, 0.451, 11.782], [7.925, 1.946, 11.105], [8.192, 3.64, 8.686], [0.783, 10.255, 6.02], [3.46, 0.611, 9.052], [5.888, 6.121, 8.587], [4.008, 6.44, 11.597], [10.328, 5.417, 7.965], [1.398, 2.364, 6.514], [1.23, 7.497, 5.939], [6.926, 7.028, 12.595], [8.548, 9.831, 10.997], [1.045, 3.868, 6.09], [2.557, 2.854, 10.037], [9.166, 0.664, 8.885], [3.33, 0.616, 7.445], [4.938, 7.411, 8.984], [5.392, 6.399, 12.472], [4.761, 0.127, 6.906], [5.095, 2.166, 13.268], [8.049, 5.991, 13.183], [5.347, 4.935, 7.565], [3.411, 0.92, 11.63], [4.253, 4.158, 8.474], [7.822, 0.18, 13.366], [7.31, 9.97, 7.121], [1.22, 6.459, 9.991], [9.023, 8.298, 10.782], [4.71, 5.647, 6.249], [8.58, 3.179, 10.234], [0.608, 2.029, 7.895], [0.932, 1.259, 5.385], [1.1, 0.646, 10.157], [3.703, 7.352, 7.927], [3.757, 4.982, 10.978], [5.804, 9.42, 7.19], [5.069, 2.725, 10.646], [9.153, 5.018, 12.477], [8.168, 1.87, 6.74], [0.014, 1.486, 9.285], [9.794, 10.191, 6.616], [10.397, 7.225, 17.004], [5.999, 0.358, 11.489], [2.514, 6.9, 12.221], [0.265, 6.257, 5.496], [1.03, 7.616, 7.569], [5.348, 8.243, 6.121], [2.071, 10.156, 7.038], [5.714, 8.797, 8.693], [7.937, 3.423, 7.113], [10.142, 2.766, 10.171], [8.584, 0.428, 7.364], [2.611, 1.236, 10.266], [3.94, 3.707, 10.004], [0.994, 6.806, 11.555], [6.418, 3.913, 6.936], [10.377, 4.962, 6.403], [2.784, 7.264, 5.511], [4.336, 7.513, 10.452], [10.444, 8.086, 11.668], [8.499, 4.552, 11.079], [9.493, 3.786, 13.455], [0.256, 6.779, 8.734], [4.936, 1.548, 11.804], [7.684, 7.446, 11.195], [2.973, 2.084, 6.815], [9.513, 7.701, 9.324], [0.846, 8.879, 5.169], [0.147, 5.659, 12.308], [8.918, 4.305, 6.158], [8.645, 3.656, 14.829], [3.665, 0.133, 24.346], [10.285, 7.131, 22.883], [6.151, 1.881, 22.582], [8.728, 5.353, 20.263], [6.149, 5.38, 22.59], [4.145, 0.547, 18.117], [5.482, 9.142, 16.017], [4.734, 3.783, 20.75], [10.096, 8.936, 19.027], [9.94, 2.011, 18.794], [0.9, 8.879, 22.59], [1.984, 5.416, 18.668], [0.897, 5.382, 22.596], [0.787, 7.1, 18.958], [7.521, 5.954, 18.261], [2.372, 1.882, 23.974], [6.035, 0.041, 19.044], [8.913, 3.63, 24.351], [8.874, 1.886, 22.387], [7.099, 3.62, 14.369], [10.024, 0.251, 20.688], [3.627, 1.888, 22.39], [7.478, 0.092, 20.633], [10.284, 3.631, 22.88], [3.665, 1.93, 20.216], [4.784, 7.187, 20.77], [0.871, 3.641, 19.009], [8.494, 1.864, 20.238], [6.15, 8.88, 22.587], [2.879, 7.947, 16.114], [9.996, 3.675, 20.732], [3.625, 8.879, 22.394], [3.663, 3.63, 24.349], [8.871, 5.38, 22.394], [2.371, 5.38, 23.979], [3.377, 8.848, 20.306], [2.081, 8.985, 18.578], [8.58, 8.874, 20.34], [2.371, 8.879, 23.978], [5.839, 3.716, 18.696], [8.914, 0.133, 24.341], [8.912, 7.131, 24.353], [7.62, 8.879, 23.975], [10.063, 7.027, 20.655], [10.288, 0.131, 22.874], [6.472, 3.63, 24.4], [3.622, 5.38, 22.393], [7.622, 1.882, 23.971], [3.662, 7.13, 24.348], [5.038, 0.131, 22.876], [6.474, 0.133, 24.4], [1.222, 3.629, 24.406], [3.38, 5.347, 20.239], [7.62, 5.379, 23.978], [3.874, 2.836, 15.645], [9.217, 1.062, 17.02], [1.225, 0.132, 24.401], [1.222, 7.133, 24.41], [6.472, 7.131, 24.403], [7.564, 3.712, 19.88], [4.766, -0.056, 20.72], [2.201, -0.004, 20.608], [5.034, 3.63, 22.875], [8.874, 8.877, 22.392], [5.721, 1.928, 19.625], [0.519, 0.27, 17.29], [0.9, 1.883, 22.587], [5.035, 7.129, 22.877], [3.887, 3.096, 18.324], [6.076, 7.165, 19.194], [7.504, 7.048, 20.62], [2.251, 7.158, 20.442], [0.843, 0.012, 19.196], [2.906, 1.969, 17.062], [0.777, 9.488, 14.458], [6.34, 0.854, 15.428], [3.764, 9.291, 16.861], [2.253, 3.617, 20.483], [9.001, 4.97, 15.726], [9.982, 5.302, 18.664], [2.92, 0.287, 15.988], [1.967, 1.686, 18.943], [9.165, 2.385, 15.619], [7.688, 1.065, 18.293], [1.986, 5.336, 15.25], [7.101, 9.546, 14.973], [5.713, 2.534, 15.115], [7.759, 7.645, 15.849], [1.399, 3.091, 16.995], [4.899, 5.54, 18.788], [8.727, 6.455, 16.824], [8.641, 9.994, 15.898], [4.685, 8.636, 18.618], [6.746, 8.308, 13.532], [6.252, 3.287, 16.815], [7.237, 8.822, 18.78]]}, "run_times": ["melt and quench of 2 cells with the learned potential PET-MAD, 64 runs (168 atoms): 2,110 to 6,771 s each on 4 vCPUs (AMD EPYC, Intel Xeon).", "r²SCAN relaxation, 128 runs (168 atoms): 144 to 1,174 s each on 16 vCPUs (AMD EPYC, Intel Xeon).", "HSE06 single point, 4 runs (168 atoms): 467 to 1,101 s each on 16 vCPUs (AMD EPYC)."]}